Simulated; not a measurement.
{"formula": "Mg4Sb2O", "space_group": "I4/mmm", "property": "large polarons", "method": {"name": "r²SCAN, by Fröhlich's model and Feynman's solution of it, from the band masses, the Born charges and the vibrations at Γ", "program": "dft", "known_error": "In our tests on six simple semiconductors and halides, the electrons' coupling lay within 20% of the value that follows from measurements in five (listed by Devreese, arXiv:cond-mat/0004497) and was half of it in CuCl (whose measured phonon we took from memory), and holes, edges of d or f bands and compounds of Pb, Bi or Po weren't tested."}, "notes": ["Spin–orbit coupling is left out. Where an edge is made of the levels of Sb, other than s levels, it can change that carrier's mass severalfold, and the other values change with the mass.", "Masses are in electron masses, at the polar phonons' energy from each band edge, and α is the Fröhlich coupling. The model leaves out short-range forces, which can trap a carrier whatever its α.", "Here k is in the reciprocal vectors of the cell that is given."], "caution": "Some of these results are doubtful; see the notes after them.", "values": {"electron_frohlich_coupling": 0.62, "electron_polaron_binding_meV": 25, "electron_polaron_mass_m_e": 0.29, "hole_frohlich_coupling": 0.757, "hole_polaron_binding_meV": 30, "hole_polaron_mass_m_e": 0.41, "mean_longitudinal_polar_phonon_meV": 39}, "structure": {"cell": {"a": 4.317, "c": 14.433}, "sites": [["Mg", "4c", 0, 0.5, 0], ["Mg", "4e", 0, 0, 0.1559], ["Sb", "4e", 0, 0, 0.356], ["O", "2a", 0, 0, 0]], "relaxed_in": "r²SCAN", "starting_structure": "a calculated one from the Alexandria database"}, "ground_state": {"method": "r²SCAN", "program": "dft", "energy_above_hull_meV_per_atom": 102, "magnetic_order": "none"}, "notes_on_the_results": {"notes": ["ε∞ is 9.94 and ε₀ is 25.8, and 1/ε∞ − 1/ε₀, as a mean over directions, is 0.0618. The longitudinal polar modes that screen most lie between 25 and 53 meV.", "Electrons, at the zone-boundary point k = (0.5, 0.5, 0): the conductivity mass is 0.26, and α uses ⟨√m⟩² = 0.28. Summed over the polar modes, α is 0.62, and with a mean phonon of 39 meV the length √(ħ/2mω) is 18.7 Å. The polaron is bound by 24.5 meV, and its mass is 0.29. With the band's anisotropy, the coupling is taken to add to the polaron's mass as α = 0.69 would in a round band. By direction and band, the masses run from about 0.17 to 0.72 or more, so one mass stands for them only roughly.", "Holes, at a point near k = (0.18, 0.18, 0): the conductivity mass is 0.35, and α uses ⟨√m⟩² = 0.41. Summed over the polar modes, α is 0.76, and with a mean phonon of 39 meV the length √(ħ/2mω) is 15.4 Å. The polaron is bound by 30.0 meV, and its mass is 0.41. With the band's anisotropy, the coupling is taken to add to the polaron's mass as α = 0.89 would in a round band. By direction and band, the masses run from about 0.17 to 0.85 or more, so one mass stands for them only roughly. Another valley at a point near k = (0.39, 0, 1), 0.10 eV further from the gap, is left out.", "With so narrow a calculated gap, ε∞ and a light band's mass can be far off, and the polarons' values with them.", "The remaining notes are on the crystal's structure and ground state.", "Without spin–orbit coupling, a narrow gap in r²SCAN of a compound of Sb, Te, Hg or Tl can be too wide as well as too narrow."]}, "run_times": {"this_property": ["r²SCAN DFPT Γ-point phonons, permittivity and Born charges with their ground state (7 atoms, 147 k-points, 10×10×10 k-mesh for the density and further k-points of its own for the field's response): 39 s on 16 vCPUs (Intel Xeon).", "r²SCAN single point with band energies, 6 runs (7 atoms, 147 k-points): from 4 s (bands at 1 k-point) to 10 s (bands at 92 k-points) on 4 vCPUs (Intel Xeon), summing to 38 s.", "Together these used 13 vCPU-minutes."]}}